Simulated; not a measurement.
{"formula": "Mg3HfTi2N6", "space_group": "C2/m", "property": "quasiparticle band gap", "method": {"name": "G₀W₀ from r²SCAN with the DFT code's correction for the incomplete basis, without phonons or spin–orbit coupling, but for the values that name the coupling", "program": "The DFT code, with the basis correction from", "known_error": "In our tests on 28 compounds of Ti, V or Cr, G₀W₀ from r²SCAN with the basis correction and the self-energy's diagonal alone missed 9 measured band gaps by 0.3 eV on average (by 6% in the median) and by 0.9 at worst, and was too wide in 7 and too narrow in 2. It lay from 0.27 eV below to 2.61 eV above the 19 measured optical gaps, which excitons can lower, and differed from them by 32% in the median. Spin–orbit coupling was included in 24 of those tests."}, "notes": ["For the gap with spin–orbit coupling, each band edge is moved as the coupling moves it in r²SCAN.", "Coordinates of k are in the reciprocal axes of the conventional cell."], "values": {"band_gap_eV": 1.48, "gap_type": "indirect", "valence_top_at": "Γ", "conduction_bottom_at": "zone-boundary point k = (0, 1, 0)", "least_direct_gap_eV": 2.32, "least_direct_gap_at": "zone-boundary point k = (0.5, 0.5, −0.5)", "numerical_error_eV": 0.25, "quasiparticle_weight_at_valence_top": 0.76, "quasiparticle_weight_at_conduction_bottom": 0.76, "gap_between_the_same_states_in_r²SCAN_eV": 0.86, "gap_between_the_same_states_with_bare_exchange_eV": 9.2, "band_gap_with_spin_orbit_eV": 1.46, "least_direct_gap_with_spin_orbit_eV": 2.32}, "structure": {"cell": {"a": 5.317, "b": 9.214, "c": 5.332, "beta": 109.37}, "sites": [["Mg", "2a", 0, 0, 0], ["Mg", "4g", 0, 0.3308, 0], ["Hf", "2d", 0, 0.5, 0.5], ["Ti", "4h", 0, 0.1667, 0.5], ["N", "4i", 0.2351, 0, 0.7334], ["N", "8j", 0.2484, 0.3287, 0.7314]], "relaxed_in": "r²SCAN", "starting_structure": "a calculated one from the Alexandria database"}, "ground_state": {"method": "r²SCAN", "program": "dft", "energy_above_hull_meV_per_atom": 21, "band_gap_eV": 0.86, "band_gap_with_spin_orbit_eV": 0.84, "magnetic_order": "none"}, "notes_on_the_results": {"notes": ["On 144 k-points, with the screening and the empty bands cut off at 100 eV, G₀W₀'s gap is an unconverged 1.39 eV between the final edge states. Extrapolating the mesh, from 48 and 144 points, changes that by +0.01 eV. The DFT code's own correction for the incomplete basis, taken from two further runs on that finer mesh, one without it and one with it and with the program's own choice of bands and screening cutoff, changes it by +0.08 eV. The numerical error is about ±0.25 eV, mostly from the basis. The basis's share of that error isn't measured for this crystal, but is taken as 40% of the correction, and at least 0.25 eV.", "The compact d levels of Ti converge very slowly with the basis in GW, so where they form a band edge, the gap rests on the DFT code's correction for that basis, and may be off by a few tenths of an eV. Its accuracy isn't established for Ti, where the error may be larger.", "Spin–orbit coupling changes r²SCAN's gap by under 0.02 eV.", "As is usual, this G₀W₀ takes only the self-energy's diagonal, and linearises the quasiparticle equation. The weights Z are from the runs without the basis correction.", "The DFT code gives the quasiparticle levels and their correction for the basis, and our own scripts extrapolate them in k-points and interpolate them onto a denser mesh of k-points."]}, "run_times": {"this_property": ["G₀W₀@r²SCAN quasiparticle energies with their ground state (12 atoms, 48 k-points, 335 bands, 100 eV screening cutoff): 35 s on 4 vCPUs (Intel Xeon).", "G₀W₀@r²SCAN quasiparticle energies with their ground state (12 atoms, 144 k-points, 335 bands, 100 eV screening cutoff): 22 s on 60 vCPUs (Intel Xeon).", "r²SCAN single point with band energies (12 atoms, 192 k-points, bands at 53 k-points): 22 s on 4 vCPUs (Intel Xeon).", "G₀W₀@r²SCAN quasiparticle energies without the basis correction, with their ground state (12 atoms, 144 k-points, 335 bands, 100 eV screening cutoff): 2.6 min on 4 vCPUs (Intel Xeon).", "G₀W₀@r²SCAN quasiparticle energies with the basis correction, with their ground state (12 atoms, 144 k-points, 240 bands, 100 eV screening cutoff): 3.6 min on 4 vCPUs (Intel Xeon).", "r²SCAN+SOC single point with band energies (12 atoms, 5×5×5 k-mesh, with a search for the band edges over many further k-points): 13 s on 16 vCPUs (Intel Xeon).", "Together these used 54 vCPU-minutes."]}}